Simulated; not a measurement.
{"formula": "CaLa3Fe", "space_group": "Pm-3m", "property": "electric field gradients and quadrupole couplings", "method": {"name": "r²SCAN", "program": "dft", "known_error": "In our tests on 74 crystals, none a known magnet or with a U, 83 quadrupole couplings lay typically 10% from the measured ones, but small ones can be far off, and in four salts with nearly degenerate d orbitals Fe's Mössbauer splittings were mostly 1.6 to 3 times too large."}, "notes": ["The gradients are for atoms at rest. Vzz is the tensor's principal value of largest size. A coupling is the size of eQVzz/h, for the isotope's tabulated quadrupole moment Q (Stone, IAEA, INDC(NDS)-0833, 2021).", "The gradients are those of the magnetic state, whose order, uneven filling of the orbitals or slight distortion can give a site a gradient or an asymmetry that the structure's symmetry forbids. Where it makes a site's atoms differ, the largest is given. An NQR line leaves out the hyperfine field of that order, which would split it.", "The remaining notes are on the crystal's structure and ground state.", "r²SCAN puts the magnetic metals Cr, Fe and Co too low in energy beside many of their compounds, so one that has been made can seem unstable, most of all where that element is among its competing phases.", "r²SCAN can give a metal moments that are too large, or that the real one lacks, and can choose the wrong order."], "values": {"sites": {"Ca": {"Vzz_1e21_V_per_m2": 0.0}, "La": {"Vzz_1e21_V_per_m2": 4.66, "asymmetry": 0.0, "Vzz_axis": "along ⟨100⟩ (towards a neighbouring Fe)", "isotope": "139La", "quadrupole_coupling_size_MHz": 23.2, "highest_NQR_line_MHz": 4.98}, "Fe": {"Vzz_1e21_V_per_m2": 0.0}}}, "structure": {"cell": {"a": 5.58}, "sites": [["Ca", "1a", 0, 0, 0], ["La", "3c", 0, 0.5, 0.5], ["Fe", "1b", 0.5, 0.5, 0.5]], "relaxed_in": "r²SCAN", "starting_structure": "a calculated one from the Alexandria database"}, "ground_state": {"method": "r²SCAN", "program": "dft", "energy_above_hull_meV_per_atom": 162, "magnetic_order": "antiferromagnetic"}, "notes_on_the_results": {"notes": ["Among the atoms of La, Vzz lies along 3 different directions."]}, "run_times": {"this_property": ["r²SCAN single point with electric field gradients, 2 runs (10 atoms, spin-polarised): 22 s (8×8×8 k-mesh) and 27 s (11×11×11 k-mesh) on 16 vCPUs (AMD EPYC)."]}}